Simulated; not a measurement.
{"formula": "SrMg2Al2N4", "space_group": "Cm", "property": "effective masses", "method": {"name": "r²SCAN without spin–orbit coupling or phonons, as the bare bands' conductivity masses, averaged over each edge's carriers at 300 K", "program": "The DFT code and BoltzTraP2 26.3.1", "known_error": "In our tests against HSE06 with spin–orbit coupling, r²SCAN's mean masses were 8% off for the electrons of 12 semiconductors and 13% off for the holes of nine, which were mostly too light."}, "notes": ["A carrier's mass is the harmonic mean over directions.", "The distance to the next band is the least at one k-point, among the states within 0.1 eV of the edge.", "Coordinates of k are in the reciprocal axes of the conventional cell.", "The remaining notes are on the crystal's structure and ground state.", "The gap in r²SCAN is typically 20 to 30% too narrow, by our tests."], "caution": "The crystal's structure or ground state is in some doubt; see the notes after the results.", "values": {"electron_mass_mₑ": 0.32, "electron_masses_by_direction_mₑ": {"at 10° from the normal to the bc plane": 0.31, "along b": 0.32, "at 10° from c": 0.33}, "electron_density_of_states_mass_mₑ": 0.31, "effective_density_of_conduction_states_at_300_K_per_cm3": 4.4e+18, "conduction_bottom_at": "Γ", "distance_to_the_next_conduction_band_eV": 0.99, "hole_mass_mₑ": 1.3, "hole_masses_by_direction_mₑ": {"at 8° from the normal to the bc plane": 0.98, "at 8° from c": 1.3, "along b": 1.9}, "hole_density_of_states_mass_mₑ": 2.1, "effective_density_of_valence_states_at_300_K_per_cm3": 7.5e+19, "valence_top_at": "near k = (0, 0.17, 0)", "distance_to_the_next_valence_band_eV": 0.3}, "structure": {"cell": {"a": 11.489, "b": 3.316, "c": 8.168, "beta": 134.59}, "sites": [["Sr", "2a", 0, 0, 0], ["Mg", "2a", 0.1788, 0, 0.5511], ["Mg", "2a", 0.6438, 0, 0.8252], ["Al", "2a", 0.3765, 0, 0.1855], ["Al", "2a", 0.8151, 0, 0.4577], ["N", "2a", 0.2653, 0, 0.871], ["N", "2a", 0.4005, 0, 0.6285], ["N", "2a", 0.5988, 0, 0.347], ["N", "2a", 0.7996, 0, 0.2108]], "relaxed_in": "r²SCAN", "starting_structure": "a calculated one, made by putting other elements into a structure from the Materials Project or the Crystallography Open Database and relaxing it with the learned potential PET-OMat"}, "ground_state": {"method": "r²SCAN", "program": "dft", "energy_above_hull_meV_per_atom": 14, "magnetic_order": "none"}, "notes_on_the_results": {"notes": ["The remaining notes are on the crystal's structure and ground state.", "The crystal lies 14 meV per atom above another structure of this formula, one from our own calculations in space group P4/m."]}, "run_times": {"this_property": ["r²SCAN single point with band energies (9 atoms, 81 k-points, bands at 148 k-points): 17 s on 4 vCPUs (AMD EPYC).", "r²SCAN single point with band energies, 4 runs (9 atoms, 81 k-points): from 6 s (bands at 264 k-points) to 9 s (bands at 292 k-points) on 16 vCPUs (AMD EPYC), summing to 30 s.", "BoltzTraP2, band interpolation and Boltzmann transport (9 atoms, 5 bands, 664 irreducible k-points): 14 s on 4 vCPUs (AMD EPYC).", "Together these used 10 vCPU-minutes."]}}